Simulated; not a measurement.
{"formula": "Ag2TiF6", "space_group": "P4_2/mnm", "property": "point defect", "of": {"defect": "Ag on Ti's site"}, "method": {"name": "r²SCAN supercell at one k-point, searched from several starting structures in PBEsol, corrected for its size, and set against HSE06's band edges", "program": "VASP 6.6.1, with our DFT code for the band edges and the permittivity, and pydefect 0.10.1 for the correction"}, "notes": ["Charges from +1 to −3 were calculated, in a supercell of 72 atoms whose images lie 10.4 Å apart. There, at one mean-value k-point, away from Γ, VASP relaxed 22 defect structures with PBEsol, and then, with r²SCAN, the best at each charge that the defect held. A relaxation stops, often at its first step in the second functional, once it is predicted to gain under 4 meV more in the first or 8 meV in the second, and that gain is counted. One that runs out of steps may have up to 50 meV left. The size correction (after Kumagai and Oba) uses a static permittivity of 7.8 to 8.9 by axis.", "Each charge's spin was chosen at a k-point that splits degenerate levels, and in PBEsol unless another came close there, so a higher one may be the true one. Only the nearest neighbours are listed, so longer bonds may be left out.", "The remaining notes are on the crystal's structure and ground state.", "r²SCAN puts Cu's and Ag's filled d levels too high, so such a compound's gap is typically 1 to 2 eV too narrow, and can close."], "caution": "Some of these results are doubtful; see the notes after them.", "structure": {"cell": {"a": 5.188, "c": 10.321}, "sites": [["Ag", "4e", 0, 0, 0.3406], ["Ti", "2a", 0, 0, 0], ["F", "4f", 0.2548, 0.2548, 0], ["F", "8j", 0.3226, 0.3226, 0.3683]], "relaxed_in": "r²SCAN", "starting_structure": "a calculated one from the Alexandria database"}, "values": {"stable_charges": null, "transition_levels": null, "formation_energy_with_fermi_level_at_valence_band_top_eV": null, "formation_energy_with_fermi_level_in_mid_gap_eV": null}, "ground_state": {"method": "r²SCAN", "program": "our DFT code", "energy_above_hull_meV_per_atom": 11, "magnetic_order": "none"}, "notes_on_the_results": {"notes": ["The band edges are HSE06's, by our DFT code, 4.2 eV apart. Aligned by the mean electrostatic potential, HSE06's valence-band top lies 1.02 eV below r²SCAN's, and its conduction-band bottom 0.68 eV above r²SCAN's, whose gap is 2.52 eV with the supercell's settings. Unless it is said below, a deep level stays put while those edges move, so its depth changes by that edge's shift.", "The defect's levels aren't settled, since at a charge of +1 and −1 a run didn't finish or didn't settle.", "The study goes on without counting those runs of the defect, so none of the numbers below is settled. As the Fermi level rises through the gap, the defect's charge goes from +1 to 0, then −1, then −2, then −3. (+1/0) lies 0.97 eV above the valence-band top and 3.26 eV below the conduction-band bottom. (0/−1) lies 1.57 eV above the valence-band top and 2.65 eV below the conduction-band bottom. (−1/−2) lies 1.87 eV above the valence-band top and 2.35 eV below the conduction-band bottom. (−2/−3) lies 2.91 eV above the valence-band top and 1.31 eV below the conduction-band bottom.", "At a charge of −3, it has 5 F at 2.25 to 2.48 Å, where Ti had 6 F at 1.88 Å (of which 1 F is now 3.48 Å away), and one F atom has moved 2.2 Å away from the defect's site. At a charge of −2, with one unpaired electron and 50% of the atoms' spin on one Ag, it has 5 F at 2.08 to 2.48 Å, where Ti had 6 F at 1.88 Å (of which 1 F is now 3.09 Å away), and lies 0.4 Å off the site, and one F atom has moved 2.1 Å away from the defect's site. At a charge of −1, it has 4 F at 2.01 to 2.04 Å, where Ti had 6 F at 1.88 Å (of which 2 F are now 2.48 to 2.79 Å away), and lies 0.4 Å off the site, and one F atom has moved 1.8 Å away from the defect's site. At a charge of 0, with one unpaired electron and 75% of the atoms' spin on four Ag and one F, it has 4 F at 2.01 to 2.07 Å, where Ti had 6 F at 1.88 Å (of which 2 F are now 2.49 to 2.53 Å away). At a charge of +1, it has 4 F at 2.01 to 2.09 Å, where Ti had 6 F at 1.88 Å (of which 2 F are now 2.56 to 2.61 Å away), and 2 F atoms have moved 0.7 Å away from the defect's site.", "Formation energy, not settled: −0.26 eV with the Fermi level in mid-gap (−0.45 eV at the valence-band top and −5.80 eV at the conduction-band bottom), under the conditions of growth that favour the defect most, with chemical potentials, counted from the elements at 0 K, of −0.71 eV for Ag and −12.08 eV for Ti, in equilibrium with solid AgF₂ from the Materials Project. Under the conditions that favour it least, it costs 3.49 eV more. Where the energy is below zero, the defect would form until it had moved the Fermi level.", "At a charge of −1 the defect can capture an electron from the conduction-band bottom, which frees 2.35 eV. Its luminescence isn't settled, since its levels aren't, so these numbers are only for information. The atoms then move, by 5.0 amu^½ Å in mass-weighted distance, and give 0.72 eV to phonons, so the emission peaks at 1.63 eV. Of that relaxation, 0.39 eV is the correction for the cell's size, mostly for the ions' polarisation beyond it. The motion and its forces are only those within the cell. By the forces that set off that motion, the phonons' mean energy is 37 meV, and so the Huang–Rhys factor is 20. That makes the band 0.38 eV wide at half its height in the cold, and 0.49 eV at 300 K. The two states' parabolas cross 0.92 eV up, which is the classical barrier to capture without light. Any error in HSE06's gap passes into these energies.", "At a charge of +1 and −1 at least one starting structure didn't settle, or rearranged the whole cell, and is left out. Where Ag has a partly filled d or f shell, its levels are less sure, since r²SCAN misplaces such a shell. The spin isn't settled, since with three unpaired electrons the charge of 0 lies only about 0.05 eV higher than with one.", "The remaining notes are on the crystal's structure and ground state.", "The crystal lies 11 meV per atom above another structure of this formula, one built by analogy with a form of Li₂HfF₆, in space group P-31m."], "on_the_method": {"known_error": "This sort of defect wasn't checked systematically, but donors' levels deeper than 0.1 eV were 0.4 eV from measured ones on average, and anion vacancies' 0.6 eV; formation energies were 0.5 eV off for Schottky and Frenkel pairs, nearly all in halides, and a like calculation of neutral oxygen vacancies was 0.8 eV off."}}, "run_times": {"this_property": ["Our DFT code, r²SCAN single point, 2 runs (18 atoms): 8 s (36 k-points) and 12 s (150 k-points) on 4 vCPUs (Intel Xeon).", "Our DFT code, HSE06 single point with band energies (18 atoms, 75 k-points, bands at 1 k-point): 80 s on 16 vCPUs (Intel Xeon).", "Our DFT code, r²SCAN single point with band energies (18 atoms, 64 k-points, bands at 4 k-points): 11 s on 4 vCPUs (Intel Xeon).", "Our DFT code, r²SCAN DFPT Γ-point phonons, permittivity and Born charges with their ground state (18 atoms, 64 k-points, further k-points of its own for the field's response): 52 s on 16 vCPUs (AMD EPYC).", "pydefect, finite-size charge corrections, 23 runs: 1 to 4 s each on 4 vCPUs (AMD EPYC), summing to 66 s.", "Its runs, timed or not, include those on the perfect crystal, and any on an element, but not those behind its hull of competing phases."]}}